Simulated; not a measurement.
{"formula": "ZnMnP2O7", "space_group": "P-1", "property": "effective masses", "method": {"name": "r²SCAN+U without spin–orbit coupling or phonons, as the bare bands' conductivity masses, averaged over each edge's carriers at 300 K", "program": "The DFT code and BoltzTraP2 26.3.1"}, "notes": ["A carrier's mass is the harmonic mean over directions.", "The distance to the next band is the least at one k-point, among the states within 0.1 eV of the edge.", "The moments are held in their order, which a real crystal may have lost at 300 K. Another order, even of nearly the same energy, can halve or double a heavy mass.", "Values are capped at 50 mₑ. A heavier mass is only rough, and the interpolation's noise can make it far too light.", "These masses can depend strongly on the U, and with the same U two codes differed by a quarter in one of our tests. Real carriers in such a crystal may hop as small polarons, which are left out.", "The remaining notes are on the crystal's structure and ground state.", "In our tests on oxides of divalent Mn or Ni, the gap in r²SCAN with a U was mostly too narrow, by up to 1.8 eV.", "r²SCAN+U can choose the wrong magnetic order, or give one to a crystal that really has none."], "caution": "Some of these results are doubtful; see the notes after them.", "structure": {"cell": {"a": 6.242, "b": 6.696, "c": 7.006, "alpha": 77.03, "beta": 63.78, "gamma": 79.82}, "sites": [["Zn", "2i", 0.1932, 0.1684, 0.3812], ["Mn", "2i", 0.3991, 0.3068, 0.7152], ["P", "2i", 0.1424, 0.6323, 0.1952], ["P", "2i", 0.2645, 0.823, 0.7425], ["O", "2i", 0.0897, 0.7547, 0.9886], ["O", "2i", 0.095, 0.931, 0.6392], ["O", "2i", 0.1103, 0.3431, 0.6235], ["O", "2i", 0.2217, 0.4118, 0.1556], ["O", "2i", 0.3176, 0.7469, 0.2109], ["O", "2i", 0.4012, 0.6335, 0.6451], ["O", "2i", 0.4414, 0.9636, 0.7292]], "relaxed_in": "r²SCAN+U (U = 1.7 eV on Mn)", "starting_structure": "a calculated one from the Materials Project"}, "values": {"electron_mass_mₑ": 0.49, "electron_masses_by_direction_mₑ": {"at 12° from [01−1]": 0.45, "at 24° from a": 0.48, "at 9° from [1−1−1]": 0.54}, "electron_density_of_states_mass_mₑ": 0.48, "effective_density_of_conduction_states_at_300_K_per_cm3": 8.5e+18, "distance_to_the_next_conduction_band_of_its_spin_eV": 1.22, "hole_mass_mₑ": 29, "hole_masses_by_direction_mₑ": {"at 9° from [101]": 22, "at 9° from the normal to the ac plane": 25, "at 9° from [10−1]": "over 50"}, "hole_density_of_states_mass_mₑ": 18, "effective_density_of_valence_states_at_300_K_per_cm3": 2e+21, "distance_to_the_next_valence_band_of_its_spin_eV": 0.0}, "ground_state": {"method": "r²SCAN+U", "program": "dft", "energy_above_hull_meV_per_atom": 30, "magnetic_order": "antiferromagnetic"}, "notes_on_the_results": {"notes": ["Holes: 21.9 mₑ at 9° from [101], 24.6 at 9° from the normal to the ac plane and 63 at 9° from [10−1], with a harmonic mean of 29.4. Their density-of-states mass, with all bands and valleys, is 18.4 mₑ. At the edge's own wavevector, the next band of its spin lies 0.07 eV lower. Among the states within 0.1 eV of the edge, that vertical distance falls to zero.", "The magnetic cell is twice as large as the crystal's primitive cell. That folds the bands, so the next band can be the same one, brought from another wavevector.", "The remaining notes are on the crystal's structure and ground state.", "The crystal lies 30 meV per atom above another structure of this formula, one from the Materials Project in space group P2_1/c."], "on_the_method": {"known_error": "We have no test on magnets or on bands as narrow as its holes', whose masses depend strongly on the functional and the U, and whose real carriers often hop as small polarons."}}, "run_times": {"this_property": ["r²SCAN+U single point with band energies, 6 runs (44 atoms, 90 k-points, spin-polarised): from 46 s (bands at 1 k-point) to 4.6 min (bands at 320 k-points) on 16 vCPUs (AMD EPYC), summing to 16 min.", "BoltzTraP2, band interpolation and Boltzmann transport (44 atoms, 6 bands, 467 irreducible k-points): 5 s on 4 vCPUs (AMD EPYC).", "Together these used 4.2 vCPU-hours."]}}